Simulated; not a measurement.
{"formula": "Ti2AlC", "space_group": "P6_3/mmc", "property": "electric field gradients and quadrupole couplings", "method": {"name": "r²SCAN", "program": "dft", "known_error": "In our tests on 74 crystals, 83 quadrupole couplings of various elements lay typically 10% from the measured ones, and within 25% four times in five, though small ones can be far off."}, "notes": ["The gradients are for atoms at rest. Vzz is the tensor's principal value of largest size. A coupling is the size of eQVzz/h, for the isotope's tabulated quadrupole moment Q (Stone, IAEA, INDC(NDS)-0833, 2021)."], "caution": "Some of these results are doubtful; see the notes after them.", "values": {"sites": {"Ti": {"Vzz_1e21_V_per_m2": 2.44, "asymmetry": 0.0, "isotope": "49Ti", "quadrupole_coupling_size_MHz": 14.5, "highest_NQR_line_MHz": 3.12}, "Al": {"Vzz_1e21_V_per_m2": -4.51, "asymmetry": 0.0, "Vzz_axis": "along c", "isotope": "27Al", "quadrupole_coupling_size_MHz": 16.0, "highest_NQR_line_MHz": 4.8}, "C": {"Vzz_1e21_V_per_m2": 0.31, "asymmetry": 0.0}}}, "structure": {"cell": {"a": 3.055, "c": 13.717}, "sites": [["Ti", "4f", "1/3", "2/3", 0.5834], ["Al", "2c", "1/3", "2/3", 0.25], ["C", "2a", 0, 0, 0]], "relaxed_in": "r²SCAN", "starting_structure": "a calculated one from the Materials Project"}, "ground_state": {"method": "r²SCAN", "program": "dft", "energy_above_hull_meV_per_atom": 0, "magnetic_order": "none"}, "notes_on_the_results": {"notes": ["By Löwdin's projections, Al's p orbital along the axis of Vzz holds 1.06 electrons, and the two across it 0.69 each on average. These counts move charge from anions to cations, so they compare only between sites with like neighbours, and to about 0.03 electron. They can explain a change of tens of percent in a gradient, but no smaller one.", "At Ti and C, a coarser mesh of k-points may change the gradient by up to a quarter, or by 0.04 × 10²¹ V/m² where it is small."]}, "run_times": {"this_property": ["r²SCAN single point with electric field gradients (8 atoms, 4,374 k-points): 8 s on 16 vCPUs (AMD EPYC).", "r²SCAN single point with electric field gradients (8 atoms, 2,205 k-points): 19 s on 4 vCPUs (AMD EPYC).", "r²SCAN single point (8 atoms, 1,024 k-points): 7 s on 4 vCPUs (AMD EPYC).", "Together these used 3.9 vCPU-minutes."]}}